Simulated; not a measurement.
{"formula": "HfZr2PdCu2Al3", "space_group": "Amm2", "property": "optical response and colour of a metal", "method": {"name": "r²SCAN", "program": "dft", "known_error": "In our tests on 21 metals, its reflectance near 633 nm missed the measured one by 4 percentage points in the median, but by 19 to 28 in copper, TiN and AuAl₂, and in an earlier test by 38 in VN."}, "notes": ["The spectrum is that of independent particles, without local fields or spin–orbit coupling. The free electrons' damping isn't calculated, but taken as 0.1 eV. The transitions between bands are smeared by 0.1 eV, and their lifetimes, which would smooth peaks and dips, are left out.", "A reflectance is a flat surface's at normal incidence, and the colour is that of its mirror reflection in daylight. They and ε are means over polarisations. The film is free-standing and has that mean ε, and the sunlight is AM1.5G. The sphere is far smaller than the wavelength, and a value for a range is a mean over photon energy.", "r²SCAN puts the filled d bands of Cu too high, so any transitions from them begin too low, in a true metal by some tenths of an eV.", "The lowest plasmon is taken as the first energy at which ε₁ rises through zero with an ε₂ under 2, or under 5 if that zero is sharp. The strongest peak of energy loss can lie far higher. Over 8 eV ε₁ often grazes zero, so the plasmon can be many eV wide, and another zero could have counted. Its energy hasn't been tested against measurement."], "values": {"unscreened_plasma_energy_of_free_electrons_eV": 2.68, "least_unscreened_plasma_energy_over_polarisations_eV": 1.95, "polarisation_of_plasmon_and_onset": "along a", "lowest_plasmon_eV": 15.78, "interband_onset_eV": null, "reflectance_percent": {"450 nm": 51, "550 nm": 52, "633 nm": 53, "650 nm": 54}, "permittivity_at_633_nm": {"ε1": 1.2, "ε2": 21}, "interband_ε2": {"0.5 eV": 37, "0.75 eV": 42, "1 eV": 36, "1.25 eV": 35, "1.5 eV": 27, "2 eV": 20, "3 eV": 13, "5 eV": 9.1}, "colour_CIELAB": {"L*": 77, "a*": 0, "b*": 1, "C*": 1}, "sunlight_absorbed_by_an_opaque_piece_percent": 44, "daylight_through_a_10_nm_film_percent": 24, "width_of_hyperbolic_range_eV": 0.0, "absorption_of_a_small_sphere_in_water_um2_per_um3": {"400 to 700 nm": 15, "700 to 1350 nm": 5.1}, "mean_interband_ε2_from_800_to_2500_nm": 36}, "structure": {"cell": {"a": 4.048, "b": 11.318, "c": 6.585}, "sites": [["Hf", "2a", 0, 0, 0], ["Zr", "4d", 0, 0.2115, 0.3662], ["Pd", "2a", 0, 0, 0.5827], ["Cu", "4e", 0.5, 0.1648, 0.0761], ["Al", "2b", 0.5, 0, 0.3284], ["Al", "4e", 0.5, 0.1254, 0.7016]], "relaxed_in": "r²SCAN", "starting_structure": "a calculated one from the Open Quantum Materials Database"}, "ground_state": {"method": "r²SCAN", "program": "dft", "energy_above_hull_meV_per_atom": 0, "magnetic_order": "none"}, "notes_on_the_results": {"notes": ["The free electrons' plasma energy is 2.68 eV (3.7 along a, 1.9 along b and 2.1 along c). The plasmon is given for light polarised along a, where the crystal conducts best. That polarisation's ε₁ first rises through zero at 1.52 eV, but with an ε₂ of 13 that is too damped to count as a plasmon. The lowest zero that is sharp, or has little loss, is the plasmon at 15.78 eV.", "Up to 8 eV, the mean ε₂ of the transitions between bands has a local peak of 11 at 5.5 eV. For light polarised along a, the ε₂ of the transitions between bands is already over 1 at 0.3 eV, the lowest energy that is looked at, so no onset is given. A clear window, in which it stays under 1 just above the plasmon, is looked for only where the plasmon lies under 5 eV.", "At 633 nm, by axis, ε is 6.3 + 18i along a, −1.7 + 22i along b and −1.0 + 23i along c. Depending on the polarisation, it reflects 47% along a, 56% along b and 57% along c, a contrast of 10 points.", "The absorption of a small sphere of it in water has no strong, clear peak between 0.5 and 5 eV, but rises to 47 μm² per μm³ by 5 eV. The sphere's plasmon needs ε₁ near −3.5 and a small ε₂.", "From 2.66 eV to 4.21 eV, ε₁ is negative for one polarisation and positive for another, and that is the widest of several such stretches. But to count as hyperbolic it has to be larger in size than ε₂ in both, and no such range is 0.05 eV wide. Within that stretch it comes nearest at 3.20 eV, where ε is 3.1 + 11i along a, −2.4 + 12i along b and −3.7 + 12i along c."]}, "run_times": {"this_property": ["r²SCAN single point with independent-particle optics (9 atoms, 384 k-points, 96-point k-mesh for the optics, 124 bands, k·p interpolation between the k-points): 93 s on 4 vCPUs (AMD EPYC)."]}}